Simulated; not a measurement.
{"formula": "Mg2B2O5", "space_group": "P-1", "property": "point defect", "of": {"defect": "interstitial O"}, "method": {"name": "DD-RSH-CAM supercell at one k-point, with the atoms held where r²SCAN left them after a search in PBEsol, and corrected for its size", "program": "VASP 6.6.1, with our DFT code for the band gap and the permittivities, and pydefect 0.10.1 for the correction", "known_error": "This sort of defect wasn't checked systematically, but donors' levels deeper than 0.1 eV were 0.4 eV from measured ones on average, and anion vacancies' 0.2 eV."}, "notes": ["Charges from +2 to −2 were calculated, in a supercell of 108 atoms whose images lie 10.3 Å apart. There, at one mean-value k-point, away from Γ, VASP relaxed 16 defect structures with PBEsol, and then, with r²SCAN, the best at each charge that the defect held. A relaxation stops, often at its first step in the second functional, once it is predicted to gain under 4 meV more in the first or 8 meV in the second, and that gain is counted. One that runs out of steps may have up to 50 meV left. The size correction (after Kumagai and Oba) uses a static permittivity of 6.2 to 7.3 by axis.", "Each charge's spin was chosen at a k-point that splits degenerate levels, and in PBEsol unless another came close there, so a higher one may be the true one. Only its likeliest places were calculated, so a lower one may have been missed. Only the nearest neighbours are listed, so longer bonds may be left out.", "The remaining notes are on the crystal's structure and ground state.", "The gap in r²SCAN is typically 20 to 30% too narrow, by our tests."], "caution": "Some of these results are doubtful; see the notes after them.", "structure": {"cell": {"a": 3.111, "b": 6.162, "c": 9.202, "alpha": 104.43, "beta": 90.26, "gamma": 92.08}, "sites": [["Mg", "2i", 0.2313, 0.2098, 0.3543], ["Mg", "2i", 0.2657, 0.6271, 0.8973], ["B", "2i", 0.1644, 0.1205, 0.8308], ["B", "2i", 0.1995, 0.6817, 0.3569], ["O", "2i", 0.0632, 0.8618, 0.3001], ["O", "2i", 0.2357, 0.3042, 0.9466], ["O", "2i", 0.2416, 0.4775, 0.2583], ["O", "2i", 0.2708, 0.7249, 0.5053], ["O", "2i", 0.2771, 0.9069, 0.8197]], "relaxed_in": "r²SCAN", "starting_structure": "a measured one from the Crystallography Open Database"}, "values": {"host_band_gap_eV": 9.71, "stable_charges": [1, 0, -2], "transition_levels": [{"charges": "+1/0", "above_valence_band_eV": 1.81, "below_conduction_band_eV": 7.89}, {"charges": "0/-2", "above_valence_band_eV": 4.16, "below_conduction_band_eV": 5.55}]}, "ground_state": {"method": "r²SCAN", "program": "our DFT code", "energy_above_hull_meV_per_atom": 0, "magnetic_order": "none"}, "notes_on_the_results": {"notes": ["VASP then ran DD-RSH-CAM on five of the defect's structures and on the perfect cell, with the atoms held. Those are the states that were stable in r²SCAN or might become so, and the hybrid hasn't tested any other charge. The valence-band top is the perfect cell's highest level, moved by r²SCAN's step from its k-point to the true top, and the gap of 9.7 eV is DD-RSH-CAM's by our DFT code. DD-RSH-CAM's share of exact exchange falls from 100% at short range to 37% at long range, which is the inverse of the crystal's electronic permittivity, and is half way between at 0.3 Å.", "As the Fermi level rises through the gap, the defect's charge goes from +1 to 0, then −2. (+1/0) lies 1.81 eV above the valence-band top and 7.89 eV below the conduction-band bottom. (0/−2) lies 4.16 eV above the valence-band top and 5.55 eV below the conduction-band bottom. It takes more than one electron at once (negative U), and there the charge −1 lies 0.14 eV higher.", "Counting from the valence-band top, the study from r²SCAN's energies, in HSE06's gap of 7.2 eV, has (+1/0) at 0.85 eV; (0/−1) unsettled at 1.75 eV; (−1/−2) at 3.10 eV. That puts (+1/0) 6.32 eV and (−1/−2) 4.08 eV below HSE06's conduction-band bottom. That study's energy at a charge of −1 isn't plain r²SCAN's, whose self-interaction tends to spread a carrier. The trapped hole's energy is taken from its orbital, as calculated in the same structure without that carrier.", "At a charge of −2, it has 3 B at 1.50 to 1.55 Å, and one O atom has moved 0.9 Å away from it. At a charge of 0, it has 1 B at 1.47 Å, 1 O at 1.51 Å and 1 Mg at 1.95 Å, and one O atom has moved 0.7 Å away from it. At a charge of +1, with one unpaired electron and 83% of the atoms' spin on two O, it has 1 O at 1.43 Å and 1 B at 1.53 Å, and one O atom has moved 0.8 Å away from it.", "At a charge of +1, DD-RSH-CAM leaves a force of 4.2 eV/Å, net of any in the perfect cell, on an atom, so that state might gain up to some tenths of an eV by relaxing. With self-interaction taken out, the study in r²SCAN traps a hole 3.10 eV from the valence-band top, at a charge of −1. Methods can differ by half an eV or more on such a carrier, even on one structure.", "In the study in r²SCAN, the last hole at a charge of +1 is bound hardly more deeply, if at all, than one that traps itself in the perfect crystal, which gains 1.12 eV with its self-interaction avoided. So it may belong or pass to the host, and that charge may not be stable. In our tests on nine oxides of Zn, Cd or main-group metals, DD-RSH-CAM's gap was always wider than the measured one, by 0.7 eV on average. So this gap may be too wide, and levels may lie nearer one edge or both than is given."]}, "run_times": {"this_property": ["Our DFT code, r²SCAN DFPT permittivity and Born charges with their ground state (18 atoms, 60 k-points, further k-points of its own for the field's response): 15 s on 16 vCPUs (AMD EPYC).", "Our DFT code, RPA@r²SCAN dielectric matrix at one q-point with its ground state (18 atoms, 4 k-points, 712 empty bands, 150 eV screening cutoff): 13 s on 16 vCPUs (AMD EPYC).", "Our DFT code, DD-RSH-CAM single point (18 atoms, 30 k-points): 37 s on 16 vCPUs (AMD EPYC).", "Our DFT code, DD-RSH-CAM's screened stand-in single point with band energies (18 atoms, 30 k-points, bands at 1 k-point): 58 s on 16 vCPUs (AMD EPYC).", "Our DFT code, r²SCAN single point (18 atoms, 60 k-points): 12 s on 4 vCPUs (AMD EPYC).", "Our DFT code, HSE06 single point with band energies (18 atoms, 30 k-points, bands at 1 k-point): 47 s on 16 vCPUs (AMD EPYC).", "Our DFT code, r²SCAN single point with band energies (18 atoms, 120 k-points, bands at 4 k-points): 9 s on 16 vCPUs (AMD EPYC).", "Our DFT code, r²SCAN DFPT Γ-point phonons, permittivity and Born charges with their ground state (18 atoms, 60 k-points, further k-points of its own for the field's response): 32 s on 16 vCPUs (AMD EPYC).", "pydefect, finite-size charge corrections, 28 runs: 2 to 5 s each on 4 vCPUs (AMD EPYC), summing to 81 s.", "Its runs, timed or not, include those on the perfect crystal, and the semilocal search for the defect's structures."]}}